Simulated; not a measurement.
{"film": "amorphous In–Zn oxide (In:Zn = 2:1)", "defect": "one added H", "method": "Plane-wave PAW DFT in VASP 6.6.1, with the potentials In_d, Ga_d_GW, Zn, O and H, at 450 eV, in a periodic amorphous cell of about 72 metal atoms, made self-consistent at the one k-point (¼, ¼, ¼). Each run begins with a rough one in PBEsol, which in a charged cell gives a BRMIX warning, as it starts from neutral atoms. Every run is a single point at a structure that r²SCAN relaxed in our DFT code, in a cell that a learned potential had quenched. A defect's structure is a minimum from a search about one site. It needn't be the lowest there, nor its charge the stable one. The cell has one defect for about 100 O, and a uniform background cancels any charge. Its O are matched to the perfect film's by the least movement, which also names any vacant site, and a distance from the defect is from the nearest of that site and its H. r²SCAN and LAK are meta-GGAs, and HSE06 is a screened hybrid. A shift is a core electron's binding energy, as XPS sees it, less its element's mean in the perfect cell. An initial-state shift has no hole, and is that of the depth of r²SCAN's 1s level, for the metals too. A shift with the hole comes from the cost in total energy of taking an electron from one atom's O 1s, In 3d, Ga 2p or Zn 2p shell and out of the cell, while the valence electrons relax, without spin, and the atoms and the other core electrons are held. That cost less the 1s level's depth is set against its mean over eight O, or two atoms of that metal, drawn at random from the perfect cell, and the difference is added to the initial-state shift. A defect's cell is aligned with the perfect one on the levels of the half of the atoms that lie furthest from the defect. The atoms described are any hydroxyl's O, the nearest metal to any H on metal and, where electrons are trapped, the nearby metal or pair of metals whose spheres gain most s electrons in r²SCAN. Beside an H, those must also match the metals that hold the electrons in our DFT code. If that leaves no O or no metal, the most changed one is added, which is that within 4 Å whose 1s level the defect moves most, up or down. In, Ga and Zn count as bonded to O within 2.65, 2.35 and 2.5 Å, and to H within 2.45, 2.2 and 2.25, and H to O within 1.3.", "film's_making": "The film is modelled by 8 cubic, periodic and stoichiometric cells of 168 atoms, with no surface and no hydrogen of their own. A learned potential cooled each from a melt, at 30 K/ps from 1,900 to 700 K, at no pressure. Most compositions were cooled more slowly, but those like this one then tend to crystallise. r²SCAN relaxed the cells to zero pressure, though a cube keeps a shear stress of about 1 GPa, and aged them: it put a vacancy (neutral, and +2) or a proton at each O, or a hydride beside each metal atom, relaxed, undid that and relaxed again, and kept any form that was over 0.04 eV lower with no O–O or metal–metal bond. A wider search can still find lower ones. A sputtered or ALD film isn't made so, and its structure may differ.", "known_errors": "An initial-state shift can have the wrong sign beside a defect: in our first 450 or so defects, r²SCAN's hole added 0.4 to 1.0 eV at a hydroxyl, and took 0.3 to 1.0 eV from a metal with trapped electrons, 0.2 ± 0.1 from a hydride's metal and 0.1 ± 0.2 from an O beside a vacancy. Beside a charged defect that was alone, with no free carriers, the shifts would be roughly 0.2 eV higher for each positive charge and lower for each negative one, which can be 100% of them, and that isn't added. The few drawn atoms leave the zero of the shifts with a hole unsure by about 0.04 eV, or 8% of a shift of 0.5 eV. In five defects' cells, a cutoff of 600 eV or four k-points moved r²SCAN's shifts by at most 0.01 eV, or 2% of their mean size. Between gases, such shifts were within about 5% of those of PySCF with all electrons, though each metal had only two or three gases. No larger cell was tried, and no second code has repeated a film.", "lab_check": "Against hydroxyls' measured O 1s shifts in eight crystalline hydroxides and oxyhydroxides, r²SCAN's were 14% (0.16 eV) off on average, mostly too small, which passes our bar of 25%. LAK's and HSE06's were 12% off. In amorphous InGaZnO₄, ZnGa₂O₄ and ZnAl₂O₄, seven separations of O 1s from a metal's line, less the same in that metal's own oxide, were 92% (0.23 eV) off in r²SCAN, which misses that bar, though the sources themselves scatter by 0.1 to 0.3 eV. The shifts of metal–metal bonds in GaSe and InSe had the right sign and were 33% too small, but are too few for a test. No shift at a vacancy or a hydride was checked.", "series": "XPS shifts: added H atoms in amorphous In–Zn oxide (In:Zn = 2:1)", "cell": {"name": "cell 4, site 82", "atoms_with_no_defect": "In48 Zn24 O96", "side_Å": 13.02, "film's_density_g/cm³": 6.48}, "charge": "−1", "hydrogen_is": "a hydroxyl", "atoms_within_4_Å_of_the_defect_or_described_below,_by_their_numbers_in_this_cell,_xyz_in_Å": "H 168: 0.00 0.00 0.00; O 164: 0.35 0.89 0.17; O 122: -0.94 -1.78 0.63; O 126: 0.80 -0.79 -1.96; Zn 56: 2.25 0.54 -0.43; Zn 55: -0.98 2.14 -0.77; Zn 65: -2.39 -0.49 0.41; O 139: -2.10 0.54 -1.23; Zn 63: -0.46 1.49 2.10; O 140: 0.80 -0.04 2.77; O 82: 2.61 -1.02 0.77; In 12: 0.89 -2.01 1.98; In 18: 0.96 -2.69 -1.18; In 25: -1.22 -0.25 -2.86; O 135: -2.55 0.98 1.60; O 123: -1.02 3.11 1.03; Zn 59: 2.68 0.39 2.32; O 134: 2.94 1.78 0.96; O 130: 1.08 -3.62 0.68; In 3: 0.88 3.94 -1.35", "about_this_form": ["In r²SCAN this form's highest filled level lies over the conduction edge or within 0.3 eV of it, so in a larger cell the band may take its electrons.", "Its H is bonded as at charge +1, and metals nearby trap the two further electrons. Except in Ga-rich films with no In, such forms nearly always lie over their site's form at +1 in HSE06, even with the Fermi level at the conduction edge."], "atoms": [{"line": "O 1s of atom 164", "is": "a hydroxyl's O", "neighbours_(and_how_many_O_each_metal_has)": "Zn at 2.03 Å (5 O), Zn at 2.05 Å (4 O), Zn at 2.18 Å (6 O); H at 0.971 Å", "from_the_defect_Å": 0.97, "in_the_perfect_film": "Zn at 1.92 Å (4 O), Zn at 2.08 Å (5 O), In at 2.08 Å (4 O)", "moved_from_there_Å": 2.0, "initial-state_shift_in_r²SCAN_eV": 0.13, "of_which_the_change_from_the_perfect_film_eV": 0.28, "shift_with_the_hole_eV": {"r²SCAN": 0.8, "LAK": 0.86, "HSE06": 0.71}}, {"line": "In 3d of atom 3", "is": "a metal with a share of the trapped electrons", "neighbours": "O at 2.13, 2.17 and 2.25 Å; nearest metal Zn at 2.65 Å", "from_the_defect_Å": 4.25, "in_the_perfect_film": "O at 2.06, 2.08, 2.08 and 2.15 Å; nearest metal Zn at 2.95 Å", "moved_from_there_Å": 0.23, "s_electrons_gained_in_r²SCAN": 0.19, "initial-state_shift_in_r²SCAN_eV": 0.18, "of_which_the_change_from_the_perfect_film_eV": 0.07, "shift_with_the_hole_eV": {"r²SCAN": -0.62, "LAK": -0.65, "HSE06": -0.71}}], "other_atoms_within_4_Å": {"columns": "the atom (and its neighbours), its distance from the defect in Å, its initial-state shift in r²SCAN, and the change in that from the perfect film, in eV", "rows": ["O 122 (In2Zn) 2.10 -0.07 0.04", "O 126 (In3Zn) 2.26 0.01 -0.05", "Zn 56 (5 O) 2.36 -0.20 -0.01", "Zn 55 (4 O) 2.47 0.44 0.21", "Zn 65 (4 O) 2.47 -0.42 0.08", "O 139 (InZn3) 2.49 -0.07 -0.03", "Zn 63 (6 O, was 5 O) 2.62 -0.47 -0.34", "O 140 (In2Zn2) 2.88 -0.30 -0.25", "O 82 (In2Zn2) 2.91 -0.23 -0.10", "In 12 (6 O) 2.95 -0.19 -0.03", "In 18 (4 O) 3.09 0.29 0.01", "In 25 (5 O) 3.12 -0.04 0.05", "O 135 (In2Zn2) 3.17 -0.72 -0.19", "O 123 (In2Zn2) 3.43 -0.61 -0.40", "Zn 59 (4 O) 3.57 -0.07 -0.07", "O 134 (Zn4) 3.57 -0.18 -0.13", "O 130 (In3) 3.84 -0.18 0.05"]}, "initial-state_shifts_in_r²SCAN_of_the_cell's_95_O_other_than_a_hydroxyl's": {"mean_change_from_the_perfect_film_of_the_9_within_4_Å_eV": -0.12, "greatest_eV": {"here": 0.6, "at_the_same_sites_in_the_perfect_film": 0.6}, "number_over_+0.8_eV": {"here": 0, "at_the_same_sites_in_the_perfect_film": 0}}, "rough_addition_to_the_shifts_beside_the_defect_if_it_were_alone,_with_no_background_or_free_carriers,_as_a_point_charge_in_the_film's_calculated_static_permittivity_eV": -0.18, "mean_seconds_for_one_hole_on_16_vCPUs,_with_the_last_two_starting_from_r²SCAN's_orbitals": {"the start in PBEsol": 322, "r²SCAN": 615, "LAK": 626, "HSE06": 2665}, "run_times": ["r²SCAN ground state, with core levels and field gradients, in VASP, 2 runs (168 to 169 atoms): 707 to 782 s each on 16 vCPUs (AMD EPYC).", "single points with a core hole in r²SCAN, then LAK, then HSE06, in VASP, 2 runs (169 atoms): 3,281 to 5,178 s each on 16 vCPUs (AMD EPYC, Intel Xeon).", "LAK ground state, with core levels and field gradients, in VASP (169 atoms): 1,077 s on 16 vCPUs (AMD EPYC).", "HSE06 ground state, with core levels and field gradients, in VASP (169 atoms): 2,499 s on 16 vCPUs (AMD EPYC)."]}